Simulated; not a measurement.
{"formula": "TiW", "space_group": "I4/mmm", "property": "orbital make-up of the electronic states", "method": {"name": "r²SCAN, with Löwdin's projections of the states", "program": "our DFT code", "known_error": "In our tests on 61 crystals, our DFT code and VASP agreed within 0.05 eV on a centre and 1 point on a share nine times in ten, but another choice of orbitals often changes a share by 10 to 60% of itself, and typically moves a centre by 0.1 eV, or by 0.3 for an early metal's d and 0.7 for a metal's p."}, "notes": ["Our DFT code projects the states on free atoms' orbitals, made orthogonal by Löwdin's method, and our own script averages over energy, so counts and shares are approximate.", "A shell's centre is the mean energy of the middle 80% of its filled states, over all its element's atoms, and its marks are the means around their 10% and 90% points. Its count includes its share of the bonds, so a formally empty shell has one too.", "Energies are from the Fermi level, and states are counted down to −17 eV. A shell may have gaps between its marks, so its centre is a mean and needn't be a level. Weight in a distant band can pull a mark far out, and the centre too.", "Densities of states are of both spins, and are converged to about 5%, except beside narrow peaks and in dips. Those at the Fermi level are averaged over about 0.1 eV, so beside a steep edge they take in its tail.", "The rest of the states lies in shells that aren't named, such as most elements' outer s, or in no orbital, as between the atoms. Most metals' empty p shells aren't projected on, so their neighbours' counts and shares take in part of that weight.", "These states are calculated without spin–orbit coupling, which would split W 5d."], "structure": {"cell": {"a": 4.493, "c": 12.791}, "sites": [["Ti", "4d", 0, 0.5, 0.25], ["Ti", "4e", 0, 0, 0.1173], ["W", "4c", 0, 0.5, 0], ["W", "4e", 0, 0, 0.3785]], "relaxed_in": "r²SCAN", "starting_structure": "a calculated one from the Open Quantum Materials Database"}, "values": {"filled_shells": {"Ti 3d": {"electrons_per_atom": 2.9, "centre_eV": -1.31, "lower_mark_eV": -3.4, "upper_mark_eV": -0.2}, "W 5d": {"electrons_per_atom": 5.1, "centre_eV": -2.13, "lower_mark_eV": -4.0, "upper_mark_eV": -0.5}}, "states_at_the_fermi_level_per_eV_per_atom": 1.32, "mean_states_per_eV_per_atom_in_ranges_from_the_fermi_level": {"−1.5 to 0 eV": 1.32, "−0.3 to 0 eV": 1.6, "0 to 0.3 eV": 1.13, "0 to 1.5 eV": 0.65}, "shares_at_the_fermi_level_percent": {"Ti 3d": 52, "W 5d": 33, "the rest": 15}, "states_at_the_fermi_level_per_eV_per_atom_of_its_element": {"Ti 3d": 1.37, "W 5d": 0.87}}, "ground_state": {"method": "r²SCAN", "program": "our DFT code", "energy_above_hull_meV_per_atom": 75, "magnetic_order": "none"}, "notes_on_the_results": {"notes": ["Within 1.5 eV of the Fermi level the density of states, per eV and atom and averaged over about 0.1 eV, is highest (1.69) at −0.95 eV. It stays above half of that from −2.23 to +0.42 eV, which reaches beyond those 1.5 eV. Within 1.5 eV of the Fermi level it is lowest (0.37) at +1.25 eV.", "The remaining notes are on the crystal's structure and ground state.", "Another structure of this formula, one from OQMD in space group Cmmm, lies 30 meV per atom below the crystal."]}, "run_times": {"this_property": ["Our DFT code, r²SCAN single point with density of states (8 atoms, 9×9×9 k-mesh, 16×16×16 k-mesh for the density of states): 18 s on 16 vCPUs (AMD EPYC)."]}}